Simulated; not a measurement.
{"formula": "CaMgF4", "space_group": "P4/nbm", "property": "Bader charges", "method": {"name": "r²SCAN, with Bader's analysis of the density", "program": "our DFT code", "known_error": "In our tests on over 100 crystals, our DFT code's and VASP's mean charges of an element differed by 0.01 e in the median, and by about 0.3 e at most, in perchlorates, where our DFT code's match a calculation with all the electrons."}, "notes": ["A Bader charge is not an oxidation state: in a salt it's usually smaller, and in an alloy it also counts how the atoms share the space.", "Our own script averages the atoms' charges, and gives any maximum of the density on a bond between two like atoms of a non-metal or metalloid to those atoms.", "The remaining notes are on the crystal's structure and ground state.", "The gap of a halide in r²SCAN is typically 25 to 35% too narrow, by our tests."], "caution": "The crystal's structure or ground state is in some doubt; see the notes after the results.", "values": {"mean_charges_e": {"Ca": 1.7, "Mg": 1.8, "F": -0.87}, "mean_basin_volumes_Å3": {"Ca": 11.1, "Mg": 4.9, "F": 14.4}}, "structure": {"origin_choice": 2, "cell": {"a": 5.349, "c": 5.132}, "sites": [["Ca", "2a", 0.25, 0.25, 0], ["Mg", "2d", 0.75, 0.25, 0.5], ["F", "8m", 0.0581, 0.9419, 0.2551]], "relaxed_in": "r²SCAN", "starting_structure": "a calculated one from the Alexandria database"}, "ground_state": {"method": "r²SCAN", "program": "our DFT code", "energy_above_hull_meV_per_atom": 55, "magnetic_order": "none"}, "notes_on_the_results": {"notes": ["The remaining notes are on the crystal's structure and ground state.", "Another structure of this formula, one from Alexandria in space group C2/c, lies 18 meV per atom below the crystal."]}, "run_times": {"this_property": ["Our DFT code, r²SCAN single point with Bader charges (12 atoms, 250 k-points): 10 s on 4 vCPUs (AMD EPYC)."]}}